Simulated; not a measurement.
{"formula": "Cu3NiO(PO4)2", "space_group": "P2_1/c", "property": "magnetic ground state among collinear orders", "method": {"name": "r²SCAN+U (U = 2.4 eV on Ni)", "program": "dft", "known_error": "On oxides and halides with a U in our tests, it told rightly whether a magnet has a net moment or is an antiferromagnet in 158 of 184, missed measured ordered moments by 0.3 μB on average, and gave an order to 10 of 11 that really have none. Its competing phases and elements may have used one too. Put on one zero, their energies agreed within 0.13 meV per atom in nine of ten, but about one magnetic run in fifty ended in another state."}, "notes": ["The moments are spins alone, and a site's is that within a sphere whose radius is about 0.4 of its atom's shortest bond.", "A label such as Cu1 counts that element's sites, in the structure's order.", "r²SCAN binds monovalent Cu in oxides too weakly against divalent Cu and the metal, by about 0.1 eV for each Cu atom in our test against measurement. So it makes Cu₂O unstable against CuO and Cu, though the real one is stable."], "caution": "Some of these results are doubtful; see the notes after them.", "structure": {"cell": {"a": 8.204, "b": 9.85, "c": 9.764, "beta": 126.4}, "sites": [["Cu", "4e", 0.0761, 0.0495, 0.4006], ["Cu", "4e", 0.2592, 0.1883, 0.2515], ["Cu", "4e", 0.4211, 0.6077, 0.876], ["Ni", "4e", 0.2684, 0.6456, 0.5018], ["P", "4e", 0.0323, 0.1573, 0.8638], ["P", "4e", 0.389, 0.5981, 0.2474], ["O", "4e", 0.0033, 0.7527, 0.2841], ["O", "4e", 0.1076, 0.0181, 0.8519], ["O", "4e", 0.1642, 0.5617, 0.1089], ["O", "4e", 0.1664, 0.636, 0.6548], ["O", "4e", 0.1792, 0.2354, 0.0291], ["O", "4e", 0.3201, 0.0618, 0.4212], ["O", "4e", 0.4146, 0.6784, 0.3943], ["O", "4e", 0.4499, 0.6911, 0.1551], ["O", "4e", 0.486, 0.5307, 0.6958]], "relaxed_in": "r²SCAN+U (U = 2.4 eV on Ni)", "starting_structure": "a calculated one from the Materials Project"}, "values": {"magnetic_order": "antiferromagnetic", "kind_of_order_is_decided_in_this_method": true, "net_moment_μB_per_formula_unit": 0.0, "site_moments_μB": {"Cu1": [0.65, -0.65], "Cu2": [0.66, -0.66], "Cu3": [0.66, -0.66], "Ni": [1.73, -1.73], "O1": [0.05, -0.05], "O3": [0.07, -0.07], "O4": [0.06, -0.06], "O5": [0.04, -0.04], "O6": [0.18, -0.18], "O8": [0.04, -0.04]}, "list_of_orders": [{"order": "the ground state's order (spins opposed in none of the Cu3–Cu3 pairs at 2.92 Å, all of the Cu1–Cu2 pairs at 2.96 Å, none of the Cu1–Cu1 pairs at 3.03 Å and none of the Cu3–Ni pairs at 3.07 Å)", "energy_meV_per_magnetic_atom": -11.9}, {"order": "spins opposed in none of the Cu3–Cu3 pairs at 2.92 Å, all of the Cu1–Cu2 pairs at 2.96 Å, none of the Cu1–Cu1 pairs at 3.03 Å and half of the Cu3–Ni pairs at 3.07 Å", "energy_meV_per_magnetic_atom": -11.5}, {"order": "spins opposed in none of the Cu3–Cu3 pairs at 2.92 Å, all of the Cu1–Cu2 pairs at 2.96 Å, all of the Cu1–Cu1 pairs at 3.03 Å and none of the Cu3–Ni pairs at 3.07 Å", "energy_meV_per_magnetic_atom": -10.0}, {"order": "spins opposed in all of the Cu3–Cu3 pairs at 2.92 Å, none of the Cu1–Cu2 pairs at 2.96 Å, all of the Cu1–Cu1 pairs at 3.03 Å and all of the Cu3–Ni pairs at 3.07 Å", "energy_meV_per_magnetic_atom": -7.6}, {"order": "Cu opposed to Ni (spins opposed in none of the Cu3–Cu3 pairs at 2.92 Å, none of the Cu1–Cu2 pairs at 2.96 Å, none of the Cu1–Cu1 pairs at 3.03 Å and all of the Cu3–Ni pairs at 3.07 Å)", "energy_meV_per_magnetic_atom": -4.0}, {"order": "parallel spins", "energy_meV_per_magnetic_atom": 0}]}, "ground_state": {"method": "r²SCAN+U", "program": "dft", "energy_above_hull_meV_per_atom": 5}, "notes_on_the_results": {"notes": ["By their coarse meshes of k-points, the list's energies can be several meV off.", "Spins are parallel out to 2.89 Å, and opposed in all of the Cu1–Cu2 pairs at 2.97 Å and in none of the Cu1–Cu1 pairs at 3.03 Å.", "This is the lowest state found from 75 collinear starts. The list's distances and energies, per Cu or Ni atom, are from rougher runs with fewer k-points, on the structure relaxed from parallel spins. With the two compared states relaxed and with the full k-points, this state lies 14.5 meV per Cu or Ni atom below parallel spins. The list leaves out further states, from −9.5 up.", "The crystal has moments on Cu, which has no U, and in our tests on such compounds the gap in r²SCAN+U was typically a third of HSE06's."]}}